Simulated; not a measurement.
{"reaction": "ScBr3 + H2O → ScBr2(OH) + HBr", "what": "Exchange of Br in scandium tribromide with H2O, in the gas", "ligands": {"OH": "hydroxo"}, "about": "Each species is calculated as one uncharged molecule in vacuum, in its lowest form found, whatever its form in a real solid, liquid or vapour. Molecules are chosen to fill series, and some have never been made.", "series": ["Exchange of Br in MBr3 with H2O, in the gas", "Exchange of X in ScX3 with H2O, in the gas"], "method": {"program": "The DFT code, in Gaussian basis sets, with all electrons and scalar relativity (X2C).", "structures": "Shapes, conformers and spins were searched with the learned potential OrbMol-v2. The lowest few of each spin were then relaxed in PBE0-D3(BJ), which also gave the harmonic vibrations. That used x2c-TZVPPall on C and H, and the energies' basis on other atoms.", "energies": "Single points on those structures, each with a search for lower electronic states, in x2c-TZVPPall (quadruple zeta from K on) with added diffuse functions, and with no counterpoise correction. Open shells are unrestricted, and so is a singlet where that lowers it. Each species has the spin that is lowest in ωB97M-V, which is the main method. ωB97M(2) is a double hybrid.", "CCSD(T)": "On restricted Hartree–Fock orbitals, in x2c-TZVPPall, plus MP2's change on going to x2c-QZVPPall with added diffuse functions. Hf to Hg instead have cc-pwCVTZ-PP and cc-pwCVQZ-PP, with core potentials. The valence is correlated, with any shells just under it, and the rest is frozen. It isn't extrapolated to a complete basis.", "thermal_terms": "An ideal gas at 1 bar, of rigid rotors with PBE0-D3(BJ)'s unscaled harmonic vibrations. The entropy of modes under about 100 cm⁻¹ is damped by Grimme's formula. Only one conformer counts, so entropies and free energies of floppy molecules are rough. All the methods share these terms, and the spin–orbit shift.", "charges_and_bond_orders": "Intrinsic charges and spin populations come from the DFT code's own form of intrinsic atomic orbitals, and bond orders are Wiberg–Mayer indices in similar orbitals.", "spin_orbit_coupling": "Only degenerate radicals' first-order lowering is counted, from their PBE0 orbitals, or for a free atom from the DFT code's built-in PBE atom."}, "check_against_measurements": "This reaction counts as unchecked, as the check had too few cases like it. On 30 measured exchange enthalpies (nearly all the mean, per ligand, of replacing all of a centre's halides, methyls or hydrides with HF or water), ωB97M-V is off by a mean of 5 kJ/mol (11%), and passes the marks that were set beforehand.", "check_of_the_search": "Of 139 random reactions that were searched again, with 2.5 times the effort and other random starts, 0 of 263 species and 2 of 32 saddles came out over 4 kJ/mol lower. The largest fall in a barrier was 41 kJ/mol (13%). The reaction enthalpies moved by a mean of 0.1 kJ/mol (0.04%). That leaves out 1 whose repeat hadn't ended.", "products_less_reactants": {"enthalpy_at_298_K_kJ_per_mol": {"ωB97M-V": 20.5, "PBE0-D3(BJ)": 30.1, "r²SCAN-D4": 27.4, "ωB97M(2)": 25.2, "CCSD(T)": 22.9}, "agreement": "The 5 values agree on its sign. They span 10 kJ/mol, or 47% of ωB97M-V's.", "its_parts_kJ_per_mol": {"ωB97M-V electronic energy": 31.0, "spin–orbit shift": 0.0, "PBE0-D3(BJ) zero-point energy": -10.4, "heating to 298 K": -0.1}, "PBE0-D3(BJ)_entropy_at_298_K_J_per_mol_K": 14, "ωB97M-V_Gibbs_energy_at_1_bar_kJ_per_mol": {"298 K": 16, "500 K": 12, "700 K": 7}, "D3(BJ)_dispersion's_part_of_PBE0's_value_kJ_per_mol": 2.7}, "barrier": {"path": "One step, in the reactant's spin, in which one molecule of the co-reactant binds to the centre, and passes a hydrogen to the leaving ligand's donor atom. No other mechanism was searched, and one may be faster. Any complex of the two reactants isn't calculated here. Where a Lewis acid meets a base such as NH3 or H2O, the barrier from their complex can be higher by 100 kJ/mol or more.", "search": "It's the lowest found in 16 tries with the learned potential OrbMol-v2, refined in PBE0-D3(BJ). It was followed downhill to both sides in PBE0-D3(BJ) too.", "check_against_measurements": "This kind of step is unchecked, as the check had no such case. A check on 9 measured activation energies (of β-hydride elimination from alkyls of B, Al and Ga, and of the decay of SiH4, Si2H6 and GeH4) missed its marks, as only 5 gave a saddle in PBE0. With ωB97M-V added for such saddles, 9 of the same cases give one, and ωB97M-V is off by a mean of 10 kJ/mol (6.3%), and most on Si2H6, whose saddle lies under its products. Its changes between like molecules are 83% off, and too few are clear for a verdict.", "notes": ["The saddle lies below the separate reactants, which first bind to each other.", "In enthalpy the saddle lies below the separate products, so parting those takes more than this barrier."], "from_the_separate_reactants_to_the_saddle_without_tunnelling": {"enthalpy_at_298_K_kJ_per_mol": {"ωB97M-V": -26.6, "PBE0-D3(BJ)": -19.6, "r²SCAN-D4": -24.7, "ωB97M(2)": -25.7, "CCSD(T)": -32.0}, "agreement": "The 5 values agree on its sign. They span 12 kJ/mol, or 47% of ωB97M-V's.", "its_parts_kJ_per_mol": {"ωB97M-V electronic energy": -16.8, "spin–orbit shift": 0.0, "PBE0-D3(BJ) zero-point energy": -7.6, "heating to 298 K": -2.3}, "PBE0-D3(BJ)_entropy_at_298_K_J_per_mol_K": -123, "ωB97M-V_Gibbs_energy_at_1_bar_kJ_per_mol": {"298 K": 10, "500 K": 35, "700 K": 60}, "D3(BJ)_dispersion's_part_of_PBE0's_value_kJ_per_mol": -6.8}, "saddle_in_PBE0-D3(BJ)": {"imaginary_wavenumber_cm⁻¹": 100, "breaking": [{"bond": "O–H", "length_Å": 2.175, "order": 0.04}, {"bond": "Sc–Br", "length_Å": 2.819, "order": 0.33}], "forming": [{"bond": "Br–H", "length_Å": 1.44, "order": 0.89}, {"bond": "Sc–O", "length_Å": 1.86, "order": 0.95}], "moving_hydrogen's_intrinsic_charge_e": 0.22, "centre's_intrinsic_charge_e": 1.23, "atoms_Å": "Sc 0.000 0.000 0.000; Br -1.582 -1.869 -1.395; Br -0.382 -0.418 2.384; Br 2.277 -0.207 -0.880; O -1.104 1.249 -0.825; H -2.036 -0.529 -1.661; H -1.402 2.115 -1.091"}}, "rates": {"method": "Transition-state theory for this one path, with no tunnelling or recrossing, for a free precursor molecule in 100 Pa of the co-reactant. It's capped where the step or its reverse would outrun the collisions of hard spheres 5 Å across. Where the two bind by over about 90 kJ/mol, most of the precursor can be held as their complex, and reacts more slowly than this. It's the forward rate alone, in the high-pressure limit, so a small molecule at a reactor's pressure can be far slower, and a surface far faster. The rates aren't checked against measurements, and an error of 10 kJ/mol changes one 8-fold at 300 °C. The methods share their entropies, whose error can be tenfold too, and isn't in the spread.", "200 °C": {"log10_of_the_rate_per_s": {"ωB97M-V": 5.3, "PBE0-D3(BJ)": 4.2, "r²SCAN-D4": 4.5, "ωB97M(2)": 4.8, "CCSD(T)": 5.0}, "spread_across_methods_in_powers_of_ten": 1.1, "in_ωB97M-V": {"set_by": "the products' parting", "ΔH_kJ_per_mol": 22, "log10_of_the_prefactor_of_exp(−ΔH/RT)_per_s": 7.7}}, "300 °C": {"log10_of_the_rate_per_s": {"ωB97M-V": 5.7, "PBE0-D3(BJ)": 4.8, "r²SCAN-D4": 5.1, "ωB97M(2)": 5.3, "CCSD(T)": 5.5}, "spread_across_methods_in_powers_of_ten": 0.9, "in_ωB97M-V": {"set_by": "the products' parting", "ΔH_kJ_per_mol": 22, "log10_of_the_prefactor_of_exp(−ΔH/RT)_per_s": 7.7}}, "400 °C": {"log10_of_the_rate_per_s": {"ωB97M-V": 5.8, "PBE0-D3(BJ)": 5.2, "r²SCAN-D4": 5.5, "ωB97M(2)": 5.6, "CCSD(T)": 5.8}, "spread_across_methods_in_powers_of_ten": 0.6, "in_ωB97M-V": {"set_by": "the saddle", "ΔH_kJ_per_mol": -22, "log10_of_the_prefactor_of_exp(−ΔH/RT)_per_s": 4.0}}}, "species": [{"species": "ScBr3", "name": "scandium tribromide", "formula": "Br3Sc", "spin": "singlet", "starts_relaxed": {"by the learned potential": 16, "by DFT, until clearly higher": 3}, "in_PBE0-D3(BJ)": {"bonds_to_the_centre": [{"ligand": "Br", "count": 3, "distances_Å": {"Sc–Br": 2.417}, "bond_order": 0.98, "relaxed_force_constant_N_per_m": 188, "ligand's_intrinsic_charge_e": -0.41}], "angles_degrees": {"Br–Sc–Br": [120]}, "centre's_charge_e": {"intrinsic": 1.23, "Bader": 1.93}, "dipole_moment_D": 0.02, "highest_filled_level_eV": -8.53, "orbital_gap_eV": 5.31, "zero_point_energy_kJ_per_mol": 7.0, "entropy_at_298_K_J_per_mol_K": 358, "strongest_harmonic_infrared_bands_[cm⁻¹,km/mol]": [[387, 268]], "atoms_Å": "Sc 0.000 0.000 0.000; Br -1.568 -0.990 -1.550; Br -0.702 0.550 2.247; Br 2.274 0.432 -0.693"}}, {"species": "H2O", "name": "water", "formula": "H2O", "smiles": "O", "spin": "singlet"}, {"species": "ScBr2(OH)", "name": "dibromo(hydroxo)scandium", "formula": "HBr2OSc", "spin": "singlet", "starts_relaxed": {"by the learned potential": 24, "by DFT, until clearly higher": 3}, "in_PBE0-D3(BJ)": {"bonds_to_the_centre": [{"ligand": "Br", "count": 2, "distances_Å": {"Sc–Br": 2.447}, "bond_order": 0.89, "relaxed_force_constant_N_per_m": 173, "ligand's_intrinsic_charge_e": -0.47}, {"ligand": "OH", "count": 1, "distances_Å": {"Sc–O": 1.82}, "bond_order": 1.07, "relaxed_force_constant_N_per_m": 417, "ligand's_intrinsic_charge_e": -0.39}], "angles_degrees": {"Br–Sc–Br": [122], "Br–Sc–O": [119]}, "centre's_charge_e": {"intrinsic": 1.33, "Bader": 2.02}, "dipole_moment_D": 3.05, "highest_filled_level_eV": -8.23, "orbital_gap_eV": 5.57, "zero_point_energy_kJ_per_mol": 37.4, "entropy_at_298_K_J_per_mol_K": 363, "strongest_harmonic_infrared_bands_[cm⁻¹,km/mol]": [[199, 153], [259, 16], [382, 307], [772, 246], [3995, 287]], "atoms_Å": "Sc 0.000 0.000 0.000; Br -1.587 -1.863 0.034; Br 1.867 0.141 1.576; O -0.210 1.318 -1.239; H -0.325 2.006 -1.887"}}, {"species": "HBr", "name": "hydrogen bromide", "formula": "HBr", "smiles": "Br", "spin": "singlet"}], "run_times": ["search over shapes, conformers and spins, with the learned potential OrbMol-v2, 4 runs (2 to 5 atoms): 10 to 29 s each on 4 vCPUs (AMD EPYC).", "PBE0-D3(BJ) relaxations and vibrations, in the DFT code, 4 runs (2 to 5 atoms): 6 to 567 s each on 4 vCPUs (AMD EPYC).", "single points in four functionals, with PBE0's charges and bond orders, in the DFT code, 5 runs (2 to 7 atoms): 10 to 158 s each on 4 vCPUs (AMD EPYC).", "CCSD(T) in a triple-zeta basis, and MP2 in a quadruple-zeta one, in the DFT code, 2 runs (4 to 7 atoms): 26 to 88 s each on 16 vCPUs (AMD EPYC).", "CCSD(T) in a triple-zeta basis, and MP2 in a quadruple-zeta one, in the DFT code, 2 runs (2 to 3 atoms): 3 s each on 4 vCPUs (AMD EPYC).", "CCSD(T) in a triple-zeta basis, and MP2 in a quadruple-zeta one, in the DFT code (5 atoms): 50 s on 8 vCPUs (AMD EPYC).", "search for the saddle point, with the learned potential OrbMol-v2 (7 atoms): 109 s on 4 vCPUs (AMD EPYC).", "PBE0-D3(BJ) saddle search and vibrations, in the DFT code (7 atoms): 676 s on 4 vCPUs (AMD EPYC)."]}